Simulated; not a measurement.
{"formula": "SrAg5Al7", "space_group": "Imm2", "property": "optical response and colour of a metal", "method": {"name": "r²SCAN", "program": "dft", "known_error": "In our tests on 21 metals, its reflectance near 633 nm missed the measured one by 4 percentage points in the median, but by 19 to 28 in copper, TiN and AuAl₂, and in an earlier test by 38 in VN."}, "notes": ["The spectrum is that of independent particles, without local fields or spin–orbit coupling. The free electrons' damping isn't calculated, but taken as 0.1 eV. The transitions between bands are smeared by 0.1 eV, and their lifetimes, which would smooth peaks and dips, are left out.", "A reflectance is a flat surface's at normal incidence, and the colour is that of its mirror reflection in daylight. They and ε are means over polarisations. The film is free-standing and has that mean ε, and the sunlight is AM1.5G. The sphere is far smaller than the wavelength, and a value for a range is a mean over photon energy.", "r²SCAN puts the filled d bands of Ag too high, so any transitions from them begin too low, in a true metal by some tenths of an eV.", "The lowest plasmon is taken as the first energy at which ε₁ rises through zero with an ε₂ under 2, or under 5 if that zero is sharp. The strongest peak of energy loss can lie far higher. Over 8 eV ε₁ often grazes zero, so the plasmon can be many eV wide, and another zero could have counted. Its energy hasn't been tested against measurement."], "structure": {"cell": {"a": 5.511, "b": 9.302, "c": 9.183}, "sites": [["Sr", "2a", 0, 0, 0], ["Ag", "2b", 0, 0.5, 0.2895], ["Ag", "8e", 0.2485, 0.2575, 0.7479], ["Al", "2a", 0, 0, 0.3572], ["Al", "2a", 0, 0, 0.6448], ["Al", "2b", 0, 0.5, 0.7354], ["Al", "4d", 0, 0.2742, 0.4965], ["Al", "4d", 0, 0.3564, 0.0083]], "relaxed_in": "r²SCAN", "starting_structure": "a calculated one from the Alexandria database"}, "values": {"unscreened_plasma_energy_of_free_electrons_eV": 4.77, "least_unscreened_plasma_energy_over_polarisations_eV": 4.5, "polarisation_of_plasmon_and_onset": "along a", "lowest_plasmon_eV": 12.27, "interband_onset_eV": null, "reflectance_percent": {"450 nm": 67, "550 nm": 66, "633 nm": 66, "650 nm": 66}, "permittivity_at_633_nm": {"ε1": -8.5, "ε2": 32}, "interband_ε2": {"0.5 eV": 66, "0.75 eV": 49, "1 eV": 49, "1.25 eV": 38, "1.5 eV": 36, "2 eV": 31, "3 eV": 16, "5 eV": 3.5}, "plasmonic_quality_−ε1/ε2_at_633_nm": 0.27, "colour_CIELAB": {"L*": 85, "a*": 0, "b*": 0, "C*": 0}, "sunlight_absorbed_by_an_opaque_piece_percent": 33, "daylight_through_a_10_nm_film_percent": 14, "width_of_hyperbolic_range_eV": 0.0, "absorption_of_a_small_sphere_in_water_um2_per_um3": {"400 to 700 nm": 10, "700 to 1350 nm": 3.6}, "mean_interband_ε2_from_800_to_2500_nm": 46}, "ground_state": {"method": "r²SCAN", "program": "dft", "energy_above_hull_meV_per_atom": 11, "magnetic_order": "none"}, "notes_on_the_results": {"notes": ["The free electrons' plasma energy is 4.77 eV (5.2 along a, 4.5 along b and 4.5 along c). The plasmon is given for light polarised along a, where the crystal conducts best. That polarisation's ε₁ first rises through zero at 1.36 eV, but with an ε₂ of 40 that is too damped to count as a plasmon. The lowest zero that is sharp, or has little loss, is the plasmon at 12.27 eV.", "For light polarised along a, the ε₂ of the transitions between bands is already over 1 at 0.3 eV, the lowest energy that is looked at, so no onset is given. A clear window, in which it stays under 1 just above the plasmon, is looked for only where the plasmon lies under 5 eV.", "At 633 nm, depending on the polarisation, it reflects 71% along a, 61% along b and 65% along c, a contrast of 10 points.", "The absorption of a small sphere of it in water has no strong, clear peak between 0.5 and 5 eV, but rises to 134 μm² per μm³ by 5 eV. The sphere's plasmon needs ε₁ near −3.5 and a small ε₂.", "From 1.15 eV to 1.60 eV, ε₁ is negative for one polarisation and positive for another. But to count as hyperbolic it has to be larger in size than ε₂ in both, and no such range is 0.05 eV wide. Within that stretch it comes nearest at 1.30 eV, where ε is −2.1 + 40i along a, −11 + 35i along b and 1.8 + 40i along c."]}, "run_times": {"this_property": ["r²SCAN single point with independent-particle optics (13 atoms, 256 k-points, 128-point k-mesh for the optics, 139 bands, k·p interpolation between the k-points): 2.6 min on 4 vCPUs (AMD EPYC)."]}}